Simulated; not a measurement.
{"formula": "Ni2Rh9Ir", "space_group": "P4/mmm", "property": "relaxed structure and formation energy", "method": {"name": "r²SCAN", "program": "dft", "known_error": "On magnetic metals in our tests, it missed measured formation enthalpies by 0.08 eV per atom and volumes by 2% on average. Its competing phases and elements may have used any of our builds. Put on one zero, their energies agreed within 0.13 meV per atom in nine of ten, but about one magnetic run in fifty ended in another state."}, "notes": ["A learned potential took the relaxation's first steps, and DFT finished it. No distortion of lower symmetry was looked for, except any that an order of spins or orbitals brings, so the crystal may be unstable against one.", "The values with spin–orbit coupling rest on a further run, with no atom moved and the spins started along c. All the others leave it out.", "The hull is built from a list of measured and predicted phases of these elements, in the same method. Most of those were relaxed by a learned potential and then loosely by DFT, which in a few left the potential's cell as it was.", "In our tests the cohesive energies of 22 transition metals missed by 0.4 eV per atom on average, and a compound carries its elements' errors in proportion.", "The states at the Fermi level are averaged over about 0.1 eV.", "A label such as Rh1 counts that element's sites, in the structure's order.", "The formation energy is relative to ferromagnetic fcc Ni, fcc Rh and fcc Ir.", "Our list of phases has no other structure of this formula, so none was compared.", "r²SCAN can give a metal moments that are too large, or that the real one lacks, and can choose the wrong order."], "caution": "Some of these results are doubtful; see the notes after them.", "values": {"formation_energy_eV_per_atom": 0.013, "energy_above_hull_meV_per_atom": 21, "cohesive_energy_eV_per_atom": 5.44, "band_gap_eV": 0.0, "states_at_fermi_level_per_eV_per_atom": 1.01, "unenhanced_sommerfeld_coefficient_mJ_per_K2_per_mol_of_atoms": 2.39, "density_g_per_cm3": 12.8, "volume_Å3_per_atom": 13.36, "magnetic_order": "antiferromagnetic", "kind_of_order_is_decided_in_this_method": false, "net_moment_μB_per_formula_unit": 0.0, "formation_energy_with_spin_orbit_eV_per_atom": 0.011, "band_gap_with_spin_orbit_eV": 0.0, "states_at_fermi_level_with_spin_orbit_per_eV_per_atom": 1.02, "dimensions_of_bonding": 3, "is_polar": false, "nearest_neighbours_Å": {"Ni–Rh": 2.63, "Rh–Rh": 2.65, "Rh–Ir": 2.67}, "neighbours": {"Ni": "12 Rh (4 at 2.63, 4 at 2.67 and 4 at 2.68 Å) [cuboctahedron]", "Rh1": "4 Ir at 2.67 Å and 8 Rh at 2.68 Å [cuboctahedron]", "Rh2": "4 Ni at 2.63 Å and 8 Rh (4 at 2.66 and 4 at 2.67 Å) [cuboctahedron]", "Rh3": "8 Rh (4 at 2.65 and 4 at 2.66 Å) and 4 Ni at 2.67 Å [cuboctahedron]", "Rh4": "8 Rh (2 at 2.65, 4 at 2.67 and 2 at 2.68 Å), 2 Ni at 2.68 Å and 2 Ir at 2.68 Å [cuboctahedron]", "Ir": "12 Rh (4 at 2.67 and 8 at 2.68 Å) [cuboctahedron]"}, "shortest_distances_of_other_pairs_Å": {"Ni–Ni": 3.67, "Ir–Ir": 3.77, "Ni–Ir": 3.81}, "lowest_mixture_of_other_formulas": [{"formula": "Rh4Ir", "space_group": "I4/m", "share_of_atoms": 0.417, "formation_energy_eV_per_atom": -0.018, "structure_is_from": "Alexandria"}, {"formula": "Rh", "share_of_atoms": 0.375}, {"formula": "Ni4Rh", "space_group": "I4/m", "share_of_atoms": 0.208, "formation_energy_eV_per_atom": -0.002, "structure_is_from": "Alexandria"}], "energy_above_that_mixture_meV_per_atom": 21}, "structure": {"cell": {"a": 3.77, "c": 11.278}, "sites": [["Ni", "2g", 0, 0, 0.3374], ["Rh", "1c", 0.5, 0.5, 0], ["Rh", "2e", 0, 0.5, 0.5], ["Rh", "2h", 0.5, 0.5, 0.3341], ["Rh", "4i", 0, 0.5, 0.1691], ["Ir", "1a", 0, 0, 0]], "relaxed_in": "r²SCAN", "before_relaxation": {"source": "a calculated one from the Alexandria database", "space_group": "P4/mmm", "cell": {"a": 3.814, "c": 11.404}, "sites": [["Ni", "2g", 0, 0, 0.3374], ["Rh", "1c", 0.5, 0.5, 0], ["Rh", "2e", 0, 0.5, 0.5], ["Rh", "2h", 0.5, 0.5, 0.334], ["Rh", "4i", 0, 0.5, 0.1688], ["Ir", "1a", 0, 0, 0]]}}, "notes_on_the_results": {"notes": ["The magnetic order is undecided, since the lowest states are too close to rank with confidence."]}, "run_times": {"relaxation_and_ground_state": ["The learned potential PET-OMat, first guess at the structure, which DFT may not use (12 atoms): 9 s on 4 vCPUs (Intel Xeon).", "r²SCAN single point, 22 runs (12 atoms): from 7 s (196 k-points, light settings) to 49 s (196 k-points, spin-polarised, light settings) on 4 vCPUs, summing to 8.6 min.", "r²SCAN single point, 16 runs (spin-polarised): from 8 s (24 atoms, 98 k-points, light settings) to 85 s (24 atoms, 392 k-points) on 16 vCPUs, summing to 7.0 min.", "r²SCAN relaxation (12 atoms, 256 k-points, spin-polarised, 4 steps): 15 s on 16 vCPUs (Intel Xeon).", "r²SCAN single point, 5 runs (24 atoms, spin-polarised, light settings): from 24 s (100 k-points) to 88 s (128 k-points) on 16 vCPUs, summing to 4.6 min.", "r²SCAN single point with band energies (24 atoms, 392 k-points, bands at 96 k-points, spin-polarised): 82 s on 16 vCPUs (Intel Xeon).", "r²SCAN single point with density of states (24 atoms, 98 k-points, 784-point k-mesh for the density of states, spin-polarised): 31 s on 16 vCPUs (AMD EPYC).", "r²SCAN+SOC single point with density of states (24 atoms, 98 k-points, 784-point k-mesh for the density of states): 1.8 min on 16 vCPUs (AMD EPYC).", "Together these used 4.7 vCPU-hours."]}}